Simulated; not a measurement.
{"step": "TaF2* → TaF* + F*", "face": "TaSi₂(10-12)", "about": "Part of a network of reactions for the thermal atomic layer deposition of TaSi2 on itself. The slab was cut from the crystal at rev-vdW-DF2's lattice (a = 4.800, c = 6.586 Å), and is 7.6 Å thick, with its lowest 52% of atoms held and Si outermost. In rev-vdW-DF2 it had the lowest surface energy of 24 endings of 6 low-index faces that aren't polar, each in its smallest cell, at chemical potentials midway between those of the film's equilibria with its two neighbouring solids. In rev-vdW-DF2's tests of this slab with Cl, CO and an adatom, a finer k-mesh than the energies' moved an energy of adsorption by up to 0.009 eV (0.6%), a wider cell (where the site was the same) by 0.01 eV (0.7%), and more held layers by 0.06 eV (3.8%), where the percentages are of those energies' mean size.", "method": "Plane-wave PAW DFT in our DFT code. rev-vdW-DF2 made the structures and vibrations, from starts that learned potentials proposed, and r²SCAN+rVV10, optB88-vdW and RPBE are single points on those structures. optB88-vdW is close kin to rev-vdW-DF2, so their agreement shows little, and RPBE has no dispersion, so it binds large fragments too weakly. A star marks what is adsorbed. Each fragment is alone in its cell on a clean face, where a film that grows is crowded and rough. Energies are electronic, with no zero-point energy unless they say so. The slab is Ta27Si60, with its lowest 45 atoms held, in a cell of 1.53 nm² by 22.5 Å, with a dipole correction. Its k-mesh is 2×2 shifted for structures and 3×3 shifted for energies, which are extrapolated from a Gaussian smearing of 0.2 eV. Each energy had a search for lower electronic states. rev-vdW-DF2's also tested for a magnet, and the other methods have spin only where it found one. Wavenumbers are with the slab held still, so by the reduced mass the stretch of a bond to one of its atoms is too low, by up to about half where that atom is much the lighter. Reactants and products are each at their lowest found, and apart, from runs that aren't among those timed here. Atoms count as bonded within 1.22 times the sum of their covalent radii plus 0.1 Å, and hollows of different stacking aren't told apart.", "search": "The learned potential PET-MAD began 18 scans and 40 guesses with the bonds half made, and refined the lowest, which it also tried at 24 other places. Another learned potential climbed from 32 copies of the lowest tops. DFT tried 4 of the lowest paths, and a lower one may exist. Moves between sites and conformers are taken to be faster than the step. One calculator jumped between all these structures, which is the likely cause of any warning on its trajectory's energy.", "known_errors": ["Against 15 barriers of small molecules on Ru, Rh, Ir and NiAl, derived from measurements (three are those of functionals that match molecular beams, one of them RPBE), the mean absolute error was 0.41 eV (46% of the mean size) in rev-vdW-DF2, 0.50 (55%) in r²SCAN+rVV10, 0.35 (39%) in optB88-vdW and 0.16 (18%) in RPBE. On average rev-vdW-DF2 put the 7 from the gas 0.56 eV (77%) too low, the 5 splittings on the surface 0.29 eV (31%) too low and the 3 recombinations 0.28 eV (22%) too high. In rev-vdW-DF2, 29 differences between them of over 0.2 eV (0.87 on average) were 58% off, and 86% had the right sign. So rev-vdW-DF2 missed our pass mark (0.2 eV and 25%, with differences under 50% off and 85% right in sign). RPBE met it. Trends between faces are barely tested. No measured case had a halogen, a precursor or a large ligand, or was on Mo or a silicide.", "In all 26 whole reactions that were checked against tabulated enthalpies (of metal halides, carbonyls and RuO₄), all four methods put the way from the gaseous precursor to the film too far uphill, by a mean 1.6 to 1.9 eV a molecule (47% to 57% of the mean size). Their spread doesn't show this error, and how it's shared among the steps is unknown.", "A random 162 steps were searched again on PET-MAD alone, about three times as hard and from another seed. In rev-vdW-DF2 its top was over 0.1 eV lower (about 14% of a typical barrier) in 24, and that much higher in 11. Only 10 of the lower ones were converged saddles that lead to the products, and those were at most 0.5 eV lower.", "As a test of the program alone, VASP made r²SCAN+rVV10 single points on the same structures for 1099 steps of smaller fragments without spin. Its barriers differed from our DFT code's by a mean 0.004 eV (0.6% of their mean size), and by at most 0.03."], "outcome": "The top is a saddle that was converged on DFT's forces, with a negative curvature along its mode. DFT relaxations from its two sides gave the structures before and after it. Those could stop at 0.05 eV/Å, so either may be a shelf and no true minimum.", "top_above_the_reactants_eV": {"rev-vdW-DF2": 0.17, "r²SCAN+rVV10": 0.22, "optB88-vdW": 0.19, "RPBE": 0.21, "range": "0.05 eV, 25% of their mean size (0.05 eV without RPBE)"}, "reaction_energy_eV": {"rev-vdW-DF2": -0.11, "r²SCAN+rVV10": -0.11, "optB88-vdW": -0.11, "RPBE": -0.18, "range": "0.07 eV, 55% of their mean size (0.00 eV without RPBE)", "signs": "agree"}, "rates": {"about": "By transition-state theory, at kT/h over the highest in free energy of the top and the two sides, with no tunnelling, diffusion or count of equivalent paths. Where two fragments meet, a constant is per site, and is to be multiplied by both coverages. The adsorbate's atoms vibrate harmonically on a rigid slab, with imaginary modes and those under 50 cm⁻¹ raised to that, which understates the entropy of what is loosely bound.", "°C": [200, 300, 400], "forward": {"rev-vdW-DF2_zero_point_change_to_the_top_eV": -0.01, "rev-vdW-DF2_prefactor_over_the_top_at_300_°C_per_s": "1.7e+12", "log10_rate_constant_per_s": {"rev-vdW-DF2": [10.5, 10.8, 11.0], "r²SCAN+rVV10": [10.0, 10.4, 10.7], "optB88-vdW": [10.4, 10.7, 10.9], "RPBE": [10.2, 10.5, 10.8], "range": [0.5, 0.4, 0.3], "range_without_RPBE": [0.5, 0.4, 0.3]}}, "backward": {"rev-vdW-DF2_zero_point_change_to_the_top_eV": -0.01, "rev-vdW-DF2_prefactor_over_the_top_at_300_°C_per_s": "2.3e+12", "log10_rate_constant_per_s": {"rev-vdW-DF2": [9.4, 10.0, 10.3], "r²SCAN+rVV10": [9.0, 9.6, 10.0], "optB88-vdW": [9.4, 9.9, 10.3], "RPBE": [8.4, 9.1, 9.6], "range": [1.0, 0.9, 0.7], "range_without_RPBE": [0.4, 0.4, 0.3]}}}, "in_rev-vdW-DF2": {"apart": {"TaF2*": "Ta to 5 Si and 2 Ta", "TaF*": "Ta to 5 Si and 2 Ta", "F*": "F to 1 Si"}, "along_the_path": {"before": {"eV_against_the_top_on_the_structures_mesh": -0.17, "parting_Ta1–F3_Å": 1.9, "bonded": "Ta to 5 Si and 2 Ta"}, "top": {"eV_against_the_top_on_the_structures_mesh": 0.0, "parting_Ta1–F3_Å": 2.05, "bonded": "Ta to 5 Si and 2 Ta; F to 1 Si"}, "after": {"eV_against_the_top_on_the_structures_mesh": -0.35, "parting_Ta1–F3_Å": 3.33, "bonded": "Ta to 5 Si and 2 Ta; F to 1 Si"}}, "at_the_top": {"bonds_to_the_slab_Å": {"Ta1–Si(s)": [2.57, 2.64, 2.7, 2.73, 2.94], "Ta1–Ta(s)": [3.21, 3.29], "F3–Si(s)": [2.15]}, "own_bonds_Å": {"Ta1–F2": 1.9, "Ta1–F3": 2.05}, "bader_charge_e": 0.23, "bader_charges_e": {"Ta1": 1.62, "F2": -0.65, "F3": -0.74}, "work_function_eV": {"clean": 4.94, "with_it": 5.22}, "d_band_centre_of_the_bonded_atoms_when_clean_eV": 0.62, "largest_move_of_a_slab_atom_Å": 0.23, "wavenumbers_cm-1": "105i 73 92 122 129 159 198 422 613", "structure_Å": "Ta1 0.00 0.00 1.00; F2 0.25 0.66 2.76; F3 -0.13 -1.86 1.84; Si(s) -0.19 0.15 -1.63; Ta(s) 0.58 2.70 -0.79; Ta(s) -2.57 -0.82 -0.74; Si(s) 1.63 -1.41 -0.68; Si(s) 2.31 0.95 -0.02; Si(s) -0.91 -2.61 -0.02; Si(s) -1.80 1.60 0.09"}}, "run_times": ["a search for a fragment's poses with the learned potential PET-MAD (90 atoms): 473 s on 16 vCPUs (AMD EPYC).", "a search for a step's saddles with the learned potential PET-MAD (90 atoms): 659 s on 16 vCPUs (AMD EPYC).", "rev-vdW-DF2 search for a saddle and its ends in our DFT code, with the learned potential PET-MAD choosing the steps, 2 runs (90 atoms): 605 to 1,183 s each on 16 vCPUs (AMD EPYC).", "rev-vdW-DF2 relaxation of a slab in our DFT code (87 atoms): 36 s on 16 vCPUs (AMD EPYC).", "rev-vdW-DF2 single point on a slab in our DFT code, with a search for lower electronic states, 3 runs (87 to 90 atoms): 24 to 378 s each on 16 vCPUs (AMD EPYC).", "r²SCAN+rVV10 single point on a slab in our DFT code, with a search for lower electronic states, 2 runs (87 to 90 atoms): 109 to 212 s each on 16 vCPUs (AMD EPYC).", "optB88-vdW single point on a slab in our DFT code, with a search for lower electronic states, 2 runs (87 to 90 atoms): 45 to 68 s each on 16 vCPUs (AMD EPYC).", "RPBE single point on a slab in our DFT code, with a search for lower electronic states, 2 runs (87 to 90 atoms): 39 to 53 s each on 16 vCPUs (AMD EPYC).", "searches for saddles and their ends with a learned potential, and not DFT (90 atoms): 8 s on one shared H100.", "rev-vdW-DF2 force constants of an adsorbate by finite differences in our DFT code (90 atoms): 444 s on 16 vCPUs (AMD EPYC)."]}